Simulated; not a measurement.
{"property": "hyperfine couplings of a paramagnetic defect, as ESR and ENDOR would see them", "host": "β-Si₃N₄", "formula": "Si3N4", "defect": "Si on a site of N next to a vacancy of N", "symbol": "Si_N–v_N", "charge": 1, "spin_S": "1/2", "lies_on": "site 1 of N's 2 kinds (3 Si at a mean 1.73 Å in the crystal) and site 2 of N's 2 kinds (3 Si at a mean 1.74 Å in the crystal)", "method": "Every coupling is calculated by DFT, and not measured, in the plane-wave PAW program VASP 6.6.1 (a patched build), with the tensors as in Szász, Hornos, Marsman and Gali (Phys. Rev. B 88, 075202). Each is under its method's name: the screened hybrid HSE06; DD-PBE0, an unscreened hybrid with a share of 1/ε∞ = 0.248 of exact exchange (with ε∞ from r²SCAN in our DFT code); the meta-GGA r²SCAN; or the GGA PBEsol. With less exact exchange a trapped carrier tends to spread further. The cell has 168 sites, on r²SCAN's lattice from our DFT code, with the Γ point alone, a cutoff of 400 eV and the PAW files N and Si_GW. The starting structure and the spin came from an earlier search over sites, shapes and spins, in r²SCAN and HSE06 in our DFT code. HSE06 relaxed it at that spin, aiming at forces under 0.05 eV/Å. Each method was then made self-consistent at that one structure and spin, from HSE06's orbitals. The contact term includes VASP's perturbative term for the core's polarisation at N, which VASP finds with a GGA's potential in every method. It leaves out the frozen core's polarisation at Si. The calculation is scalar-relativistic, with no spin–orbit coupling, and so has no g shift and no orbital term. It has no vibrations either. Nuclear spins, moments and abundances are from EasySpin's table, after Stone (IAEA INDC(NDS)-0658 and 0650).", "lab_check": "For nuclei other than transition-metal guests' own, the method passed its check against 73 measured couplings of 45 centres: HSE06's median error in a coupling's size was 7%, with 65 within 30%. DD-PBE0's was 7%, r²SCAN's 10% and PBEsol's 19%. HSE06's median error in 16 measured quadrupole couplings' sizes was 8%, and 58 of 71 centres had the point group of their source's model. Signs weren't checked, and many of the measured values were read from abstracts or from others' tables. Another 8 measured centres have no finished calculation.", "known_error": "In tests in HSE06 on a few centres, the largest coupling of the atom with the most spin changed by up to 7% in a cell twice as large (5 centres, in SiC, AlN, Si₃N₄ and HfO₂), by up to 3% with a higher cutoff and finer grids (9 centres), and by under 1% when relaxed further (10). In the first two of those tests, weaker couplings changed by up to 11% and 6%. All of those were at the Γ point. For five more centres in smaller cells of InGaZnO₄, In₂O₃ and ZnO, three of them at a mean-value point, the higher cutoff and finer grids changed none by over 4%. In narrower gaps the spin reaches further, and the errors are larger: for Se⁺ in Si, in PBEsol, 512 sites on a mesh changed the nearest Si's coupling by about 20%, and a weaker one by over a factor of two. Each PAW file was tested on a few small radicals or free ions, against all-electron X2C in PySCF in the same functional, with the coupling's operator by our own code. Each isotope below has VASP's error in a for the worst test with s-like spin, and for the worst with pure p or d spin, whose a comes from polarisation alone, where there was such a test. Those errors are percentages of the all-electron HSE06 value, and a positive one lies on the side away from zero. With p or d spin, much of r²SCAN's and PBEsol's difference from HSE06 in a is this error in the core's treatment, so b and the atoms' spins compare the functionals more fairly. The field gradients weren't tested in that way. Quadrupole couplings of B, Zn, Ga, Ge and In may be somewhat off. Searching 61 defects again, with three times the random moves, found a lower state at 7 of their 183 stable charges (4%).", "definitions": "Couplings are for H = S·A·I, with the state's whole spin S, and include the sign of the isotope's magnetic moment. The isotropic part a is the contact term. The axial part b is half of the dipolar principal value of largest size, so an axial tensor has a + 2b along its axis and a − b across it. At g = 2, 28.0 MHz splits a line by 1 mT. Vzz is the electric field gradient's principal value of largest size, and η is |Vxx − Vyy|/|Vzz|. In the methods other than HSE06, b and Vzz are from the principal values whose axes lie nearest to HSE06's. An atom's spin is the net spin, in electrons, of all the space that is nearer to it than to any other atom, so a vacancy's is shared among its neighbours. The parts by angular momentum are those within its PAW sphere, which misses much of a diffuse orbital and can take in some of a neighbour's. Places are in Å from the defect's middle. They and the axes are in the Cartesian frame of the primitive cell below. A small v is a vacancy.", "structure_in_HSE06": {"in_words": "One Si lies 0.58 Å from a 3-fold site of N, with 1 N at 1.94 Å and 3 Si at 2.17 to 2.22 Å. A 3-fold site of N is empty, 2.68 Å from the Si. A host's atom between the sites, with an empty site beside it, has sometimes just swung aside, with its bonds whole.", "atoms_as_element_x_y_z_spin": ["Si -0.64 1.15 0.28 0.01", "Si -0.57 -1.00 -0.29 0.16", "Si 1.42 -1.60 -1.79 0.20", "Si 1.46 -1.61 1.24 0.29", "N -0.70 1.24 2.21 0.00", "Si 1.20 2.18 -0.25 0.00", "Si -2.37 2.42 -0.27 0.00"]}, "spin_on_all_atoms_by_element": {"HSE06": {"N": 0.29, "Si": 0.71}, "DD-PBE0": {"N": 0.29, "Si": 0.71}, "r²SCAN": {"N": 0.29, "Si": 0.71}, "PBEsol": {"N": 0.31, "Si": 0.69}}, "isotopes": {"²⁹Si": {"I": "1/2", "γ/2π_MHz/T": -8.465, "natural_abundance_percent": 4.6832, "tests_on_radicals": {"with s-like spin": {"all_electron_a_in_HSE06_MHz": -416, "VASP's_error_percent": {"HSE06": 1, "r²SCAN": -5, "PBEsol": 2}}, "with pure p spin": {"all_electron_a_in_HSE06_MHz": -145, "VASP's_error_percent": {"HSE06": 3, "r²SCAN": -15, "PBEsol": 8}}, "VASP's_error_in_b_in_HSE06_percent": -1}}, "¹⁴N": {"I": "1", "γ/2π_MHz/T": 3.078, "Q_barn": 0.02044, "natural_abundance_percent": 99.632, "tests_on_radicals": {"with s-like spin": {"all_electron_a_in_HSE06_MHz": 127, "VASP's_error_percent": {"HSE06": 2, "r²SCAN": 13, "PBEsol": 5}}, "with pure p spin": {"all_electron_a_in_HSE06_MHz": 26.2, "VASP's_error_percent": {"HSE06": 6, "r²SCAN": 67, "PBEsol": 22}}, "VASP's_error_in_b_in_HSE06_percent": 3}}}, "about_the_shells": "No symmetry was imposed on the runs. The approximate point group has those of the crystal's operations that keep the nearby atoms within 0.07 Å (0.2 Å in a flexible network, if its bonds match), and the main spins and their couplings within 15%, in HSE06 or on a mesh if one was run. Spins and tensors are averaged over it, since the supercell and its k-point often have less symmetry than the defect. Where they split like nuclei by more than that, the group found is too low. A shell is the nuclei of one element that lie about as far from the defect's middle and whose principal values match within about 5% of the largest, by symmetry or by chance. Its values are their mean, and its place, neighbours and axis are those of one of them. Only the defect's own atoms, those with the most spin and the most strongly coupled are given, and none that lies nearly as close to the defect's image in the next cell. The values are for one frozen structure, whose spin can be gathered on fewer atoms than ESR finds. A real centre that hops or tunnels between like distortions shows their average, and one on another of the host's sites may differ.", "approximate_point_group": "C1", "shells": [{"nucleus": "²⁹Si", "count": 1, "role": "the defect's own", "place_Å": "-0.64 1.15 0.28", "from_the_nearest_atom_with_the_most_spin_Å": 3.6, "neighbours": "1 N at 1.94 Å and 3 Si at 2.17 to 2.22 Å", "spin_on_each_atom": {"HSE06": 0.008, "DD-PBE0": 0.008, "r²SCAN": 0.007, "PBEsol": 0.011}, "spin_in_its_sphere_in_HSE06": {"s": -0.001, "p": -0.002, "d": 0.002}, "isotropic_a_MHz": {"HSE06": 11.2, "DD-PBE0": 11.2, "r²SCAN": 9.68, "PBEsol": 8.39}, "axial_b_MHz": {"HSE06": 1.0, "DD-PBE0": 0.99, "r²SCAN": 1.1, "PBEsol": 0.91}, "principal_values_in_HSE06_MHz": [13.1, 10.8, 9.46], "axis_of_b_in_HSE06": "0.10 0.95 -0.30"}, {"nucleus": "²⁹Si", "count": 1, "role": "the one with the most spin in HSE06", "place_Å": "1.46 -1.61 1.24", "neighbours": "3 N at 1.73 Å", "spin_on_each_atom": {"HSE06": 0.288, "DD-PBE0": 0.288, "r²SCAN": 0.286, "PBEsol": 0.262}, "spin_in_its_sphere_in_HSE06": {"s": 0.048, "p": 0.098, "d": 0.011}, "isotropic_a_MHz": {"HSE06": -437, "DD-PBE0": -437, "r²SCAN": -450, "PBEsol": -401}, "axial_b_MHz": {"HSE06": -34.7, "DD-PBE0": -34.7, "r²SCAN": -34.1, "PBEsol": -30.7}, "principal_values_in_HSE06_MHz": [-506, -403, -401], "axis_of_b_in_HSE06": "0.64 -0.34 0.69"}, {"nucleus": "²⁹Si", "count": 1, "place_Å": "1.42 -1.60 -1.79", "from_the_nearest_atom_with_the_most_spin_Å": 3.02, "neighbours": "3 N at 1.73 to 1.74 Å", "spin_on_each_atom": {"HSE06": 0.205, "DD-PBE0": 0.205, "r²SCAN": 0.203, "PBEsol": 0.188}, "spin_in_its_sphere_in_HSE06": {"s": 0.033, "p": 0.068, "d": 0.01}, "isotropic_a_MHz": {"HSE06": -302, "DD-PBE0": -303, "r²SCAN": -311, "PBEsol": -277}, "axial_b_MHz": {"HSE06": -24.3, "DD-PBE0": -24.4, "r²SCAN": -24.1, "PBEsol": -21.3}, "principal_values_in_HSE06_MHz": [-351, -279, -277], "axis_of_b_in_HSE06": "0.67 -0.36 -0.64"}, {"nucleus": "²⁹Si", "count": 1, "place_Å": "-0.57 -1.00 -0.29", "from_the_nearest_atom_with_the_most_spin_Å": 2.62, "neighbours": "2 N at 1.79 to 1.82 Å and 1 Si at 2.22 Å", "spin_on_each_atom": {"HSE06": 0.161, "DD-PBE0": 0.162, "r²SCAN": 0.16, "PBEsol": 0.169}, "spin_in_its_sphere_in_HSE06": {"s": -0.007, "p": 0.018, "d": 0.035}, "isotropic_a_MHz": {"HSE06": 66.3, "DD-PBE0": 66.4, "r²SCAN": 60.8, "PBEsol": 21.8}, "axial_b_MHz": {"HSE06": -11.6, "DD-PBE0": -11.6, "r²SCAN": -12.0, "PBEsol": -10.6}, "principal_values_in_HSE06_MHz": [82.4, 73.5, 43.2], "axis_of_b_in_HSE06": "-0.15 -0.24 0.96"}, {"nucleus": "²⁹Si", "count": 1, "place_Å": "1.51 -1.60 4.14", "from_the_nearest_atom_with_the_most_spin_Å": 2.9, "neighbours": "4 N at 1.72 to 1.73 Å", "spin_on_each_atom": {"HSE06": 0.011, "DD-PBE0": 0.011, "r²SCAN": 0.011, "PBEsol": 0.011}, "spin_in_its_sphere_in_HSE06": {"s": 0.003, "p": 0.005, "d": 0.002}, "isotropic_a_MHz": {"HSE06": -24.7, "DD-PBE0": -24.8, "r²SCAN": -26.5, "PBEsol": -25.8}, "axial_b_MHz": {"HSE06": -2.14, "DD-PBE0": -2.15, "r²SCAN": -2.22, "PBEsol": -2.1}, "principal_values_in_HSE06_MHz": [-29.0, -22.6, -22.6], "axis_of_b_in_HSE06": "0.69 -0.34 0.64"}, {"nucleus": "²⁹Si", "count": 1, "place_Å": "1.50 -1.60 -4.69", "from_the_nearest_atom_with_the_most_spin_Å": 5.93, "neighbours": "4 N at 1.72 to 1.74 Å", "spin_on_each_atom": {"HSE06": 0.009, "DD-PBE0": 0.009, "r²SCAN": 0.01, "PBEsol": 0.01}, "spin_in_its_sphere_in_HSE06": {"s": 0.002, "p": 0.005, "d": 0.002}, "isotropic_a_MHz": {"HSE06": -22.1, "DD-PBE0": -22.2, "r²SCAN": -24.1, "PBEsol": -23.0}, "axial_b_MHz": {"HSE06": -1.91, "DD-PBE0": -1.91, "r²SCAN": -2.01, "PBEsol": -1.88}, "principal_values_in_HSE06_MHz": [-26.0, -20.3, -20.2], "axis_of_b_in_HSE06": "0.68 -0.33 -0.65"}, {"nucleus": "¹⁴N", "count": 1, "place_Å": "-1.65 -1.13 -1.71", "from_the_nearest_atom_with_the_most_spin_Å": 4.32, "neighbours": "3 Si at 1.74 to 1.79 Å", "spin_on_each_atom": {"HSE06": 0.042, "DD-PBE0": 0.042, "r²SCAN": 0.043, "PBEsol": 0.043}, "spin_in_its_sphere_in_HSE06": {"s": 0.007, "p": 0.025}, "isotropic_a_MHz": {"HSE06": 20.8, "DD-PBE0": 20.8, "r²SCAN": 22.3, "PBEsol": 20.1}, "core's_part_of_a_in_HSE06_MHz": -1.51, "axial_b_MHz": {"HSE06": 2.1, "DD-PBE0": 2.1, "r²SCAN": 2.16, "PBEsol": 2.05}, "principal_values_in_HSE06_MHz": [25.0, 18.8, 18.5], "axis_of_b_in_HSE06": "0.84 0.04 0.55", "quadrupole_coupling_eQVzz/h_MHz": {"HSE06": -2.37, "DD-PBE0": -2.38, "r²SCAN": -2.28, "PBEsol": -2.19}, "η_in_HSE06": 0.38}, {"nucleus": "¹⁴N", "count": 1, "place_Å": "0.69 -1.13 2.71", "from_the_nearest_atom_with_the_most_spin_Å": 1.73, "neighbours": "3 Si at 1.71 to 1.73 Å", "spin_on_each_atom": {"HSE06": 0.051, "DD-PBE0": 0.051, "r²SCAN": 0.051, "PBEsol": 0.05}, "spin_in_its_sphere_in_HSE06": {"s": 0.007, "p": 0.028}, "isotropic_a_MHz": {"HSE06": 19.5, "DD-PBE0": 19.6, "r²SCAN": 21.3, "PBEsol": 17.8}, "core's_part_of_a_in_HSE06_MHz": -1.88, "axial_b_MHz": {"HSE06": 2.46, "DD-PBE0": 2.46, "r²SCAN": 2.51, "PBEsol": 2.35}, "principal_values_in_HSE06_MHz": [24.5, 17.2, 16.9], "axis_of_b_in_HSE06": "-0.10 -0.15 0.98", "quadrupole_coupling_eQVzz/h_MHz": {"HSE06": -2.14, "DD-PBE0": -2.14, "r²SCAN": -2.06, "PBEsol": -1.98}, "η_in_HSE06": 0.07}], "agreement_between_methods": {"about": "Each is against HSE06. The overlap is 1 − Σ|s − s′|/Σ(|s| + |s′|) over all atoms, and is 1 where their spins are the same. The counts and the mean are over the shells above that have a principal value of 5 MHz or more in HSE06, and the mean is of the changes' sizes, in the principal value whose axis lies nearest to that of HSE06's largest. DD-PBE0 has nearly HSE06's share of exact exchange in this host, so their agreement is little test.", "DD-PBE0": {"overlap_of_the_atoms'_spins": 1.0, "shells_with_the_same_sign_of_a": "8 of 8", "same_strongest_shell": true, "mean_change_in_the_largest_principal_value_percent": 0}, "r²SCAN": {"overlap_of_the_atoms'_spins": 0.99, "shells_with_the_same_sign_of_a": "8 of 8", "same_strongest_shell": true, "mean_change_in_the_largest_principal_value_percent": 6}, "PBEsol": {"overlap_of_the_atoms'_spins": 0.96, "shells_with_the_same_sign_of_a": "8 of 8", "same_strongest_shell": true, "mean_change_in_the_largest_principal_value_percent": 14}}, "host_crystal": {"space_group": "P6_3/m", "primitive_cell_Å": ["0.0000 0.0000 -2.9061", "3.8027 -6.5865 0.0000", "-7.6055 0.0000 0.0000"], "supercell_matrix": [[0, 2, 1], [0, 1, -1], [-4, -1, 0]], "nearest_image_Å": 13.2}, "run_times": ["a rough start in PBEsol or PBEsol+U, an HSE06 relaxation, and the couplings in HSE06 and then in the three other methods, in VASP (167 atoms): 2,836 s on 16 vCPUs (AMD EPYC)."]}